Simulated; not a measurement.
{"formula": "HgZnTe2", "space_group": "Pmn2_1", "property": "Raman spectrum", "method": {"name": "harmonic modes at Γ, from force constants by displacements in r²SCAN+rVV10, and Born charges and Raman tensors by perturbation theory in r²SCAN, with Placzek's formula for a powder's areas at 532 nm and 300 K, off resonance", "program": "The DFT code, with our own scripts for the modes, their symmetries and their areas", "known_error": "In our tests on 40 insulators, half of 110 measured Raman lines were met within 1.4%, and nine in ten within 7%."}, "notes": ["Strongest means of largest area. Widths aren't calculated, and a narrow line may stand taller.", "Only a few kinds of bond are examined in naming a mode's motion, so it may also stretch others.", "Stability away from Γ wasn't calculated.", "The values leave out spin–orbit coupling.", "The remaining notes are on the crystal's structure and ground state.", "The ground state's two gaps alone don't show whether spin–orbit coupling has inverted the bands.", "With spin–orbit coupling a gap in r²SCAN+rVV10 is usually too narrow, unless the bands are inverted, so it needn't be nearer the real one than the gap without."], "caution": "Some of these results are doubtful; see the notes after them.", "structure": {"cell": {"a": 4.429, "b": 7.731, "c": 7.295}, "sites": [["Hg", "2a", 0, 0.0959, 0], ["Zn", "2a", 0, 0.421, 0.4995], ["Te", "2a", 0, 0.0993, 0.6144], ["Te", "2a", 0, 0.4362, 0.1357]], "relaxed_in": "r²SCAN+rVV10", "starting_structure": "a calculated one from the Alexandria database"}, "values": {"lines_allowed_by_symmetry": 21, "strongest_line_cm-1": null, "strongest_line_percent_of_area": null, "strongest_line_efficiency_1e-9_per_cm_per_sr": null, "total_efficiency_1e-9_per_cm_per_sr": null, "lines": [{"frequency_cm-1": 11, "symmetry": "A2", "area_percent_of_strongest": null, "kinetic_energy_and_motion": "Hg 75%, Te 25%"}, {"frequency_cm-1": 25, "symmetry": "B1", "area_percent_of_strongest": null, "kinetic_energy_and_motion": "Te 47%, Hg 30%, Zn 22%"}, {"frequency_cm-1": 25, "symmetry": "A1", "area_percent_of_strongest": null, "kinetic_energy_and_motion": "Hg 53%, Te 37%"}, {"frequency_cm-1": 39, "symmetry": "B2", "area_percent_of_strongest": null, "kinetic_energy_and_motion": "Hg 64%, Te 24%"}, {"frequency_cm-1": 44, "symmetry": "A2", "area_percent_of_strongest": null, "kinetic_energy_and_motion": "Te 56%, Zn 43%"}, {"frequency_cm-1": 44, "symmetry": "A1", "area_percent_of_strongest": null, "kinetic_energy_and_motion": "Te 42%, Hg 33%, Zn 25%"}, {"frequency_cm-1": 98, "symmetry": "B2", "area_percent_of_strongest": null, "kinetic_energy_and_motion": "Hg 66%, Te 22%; stretches Hg–Te"}, {"frequency_cm-1": 100, "symmetry": "A1", "area_percent_of_strongest": null, "kinetic_energy_and_motion": "Te 51%, Hg 29%, Zn 20%"}, {"frequency_cm-1": 121, "symmetry": "B1", "area_percent_of_strongest": null, "kinetic_energy_and_motion": "Te 68%, Hg 31%; stretches Hg–Te"}, {"frequency_cm-1": 125, "symmetry": "A1", "area_percent_of_strongest": null, "kinetic_energy_and_motion": "Te 70%, Hg 29%; stretches Hg–Te"}, {"frequency_cm-1": 126, "symmetry": "B2", "area_percent_of_strongest": null, "kinetic_energy_and_motion": "Te 62%, Zn 21%, Hg 17%; stretches Hg–Te"}, {"frequency_cm-1": 129, "symmetry": "A2", "area_percent_of_strongest": null, "kinetic_energy_and_motion": "Te 73%, Hg 25%; stretches Hg–Te"}, {"frequency_cm-1": 130, "symmetry": "A1", "area_percent_of_strongest": null, "kinetic_energy_and_motion": "Te 78%, Hg 17%; stretches Hg–Te"}, {"frequency_cm-1": 132, "symmetry": "B2", "area_percent_of_strongest": null, "kinetic_energy_and_motion": "Te 96%; stretches Hg–Te"}, {"frequency_cm-1": 146, "symmetry": "B2", "area_percent_of_strongest": null, "kinetic_energy_and_motion": "Te 84%; stretches Hg–Te"}, {"frequency_cm-1": 161, "symmetry": "A2", "area_percent_of_strongest": null, "kinetic_energy_and_motion": "Zn 55%, Te 45%; stretches Zn–Te"}, {"frequency_cm-1": 165, "symmetry": "B2", "area_percent_of_strongest": null, "kinetic_energy_and_motion": "Zn 80%, Te 20%; stretches Zn–Te"}, {"frequency_cm-1": 169, "symmetry": "B1", "area_percent_of_strongest": null, "kinetic_energy_and_motion": "Zn 64%, Te 36%; stretches Zn–Te"}, {"frequency_cm-1": 170, "symmetry": "A1", "area_percent_of_strongest": null, "kinetic_energy_and_motion": "Zn 64%, Te 36%; stretches Zn–Te"}, {"frequency_cm-1": 178, "symmetry": "B2", "area_percent_of_strongest": null, "kinetic_energy_and_motion": "Zn 57%, Te 43%; stretches Zn–Te"}, {"frequency_cm-1": 180, "symmetry": "A1", "area_percent_of_strongest": null, "kinetic_energy_and_motion": "Zn 63%, Te 37%; stretches Zn–Te"}], "optical_modes_by_where_symmetry_allows_them": {"Raman": "4A2", "Raman and infrared": "7A1 + 3B1 + 7B2"}, "mean_electronic_permittivity": 9.89}, "ground_state": {"method": "r²SCAN+rVV10", "program": "dft", "energy_above_hull_meV_per_atom": 18, "magnetic_order": "none"}, "notes_on_the_results": {"notes": ["In r²SCAN+rVV10 the least direct gap is only 0.48 eV, under our limit of 0.7 eV, below which a response of third order depends strongly on the gap, and may not be converged. So the lines' areas are unsettled, and nothing that rests on them counts as a value.", "Its lines under 50 cm⁻¹ aren't counted among the strongest, in the shares or in the efficiencies. They lie close to the laser's own line, and their areas go nearly as the inverse square of an unsure frequency. As calculated, and in percent of the strongest line above 50 cm⁻¹, those areas are 1055 at 11, 39 at 25, 17 at 25, 2 at 39, 175 at 44 and 157 at 44 cm⁻¹.", "By the unsettled areas, the line of largest area above 50 cm⁻¹, at 100 cm⁻¹ and of symmetry A1, has an efficiency of 1691 × 10⁻⁹ per cm and steradian, and 36% of the area of all the transverse lines above 50 cm⁻¹. Together, they have 4635 × 10⁻⁹ per cm and steradian.", "In the vibration at 100 cm⁻¹, with the largest move of an atom taken as 0.1 Å, the first-order changes of length include +0.01 to +0.03 Å for Zn–Te (2.62 to 2.67 Å long, and changing most at 2.66) and −0.08 to +0.04 Å for Hg–Te (2.81 Å long).", "For the three strongest lines above 50 cm⁻¹ by the unsettled areas, the sites with at least 15% of the kinetic energy are: Te1 (49%), Hg (29%) and Zn (20%) in the A1 line at 100 cm⁻¹; Te2 (65%) and Hg (17%) in the A1 line at 130 cm⁻¹; Te1 (56%) and Hg (29%) in the A1 line at 125 cm⁻¹. An element's sites are numbered in the structure's order.", "With a least direct gap of only 0.48 eV in r²SCAN+rVV10, the Raman strengths are rough, and in our test a gap of 1.2 eV gave ZnO the wrong strongest line. They grow fast as a gap narrows, so any error in the gap shows in them, and a laser of 2.33 eV that is near the real gap, or above it, gives other strengths, by resonance.", "The lowest frequency is too near zero to tell whether the crystal would distort, since for such a vibration a real one under 20 cm⁻¹ can't be told from an imaginary one.", "Polar modes are given at their transverse frequencies, with only the Raman area that is scattered within about 15 cm⁻¹ of those. Their longitudinal and oblique waves scatter at other frequencies, up to 191 cm⁻¹, and are left out of the lines, the total and the shares.", "The remaining notes are on the crystal's structure and ground state.", "Another structure of this formula, one built by analogy in space group I-42d, lies 16 meV per atom below the crystal.", "In r²SCAN+rVV10, a gap as narrow as this crystal's is often half the real one, or less."]}, "run_times": {"this_property": ["r²SCAN+rVV10 finite-difference Γ-point phonons with their ground state (8 atoms, 160 k-points): 2.4 min on 16 vCPUs (Intel Xeon).", "r²SCAN DFPT permittivity and Born charges with their ground state (8 atoms, 160 k-points, further k-points of its own for the field's response): 64 s on 16 vCPUs (Intel Xeon).", "r²SCAN DFPT Raman tensors and χ⁽²⁾ with their ground state (8 atoms, 60 k-points, 1,152-point k-mesh for the density and further k-points of its own for the field's response): 20 min on 16 vCPUs (Intel Xeon).", "Together these used 6.2 vCPU-hours."]}}